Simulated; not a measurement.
{"formula": "SnWO4", "space_group": "Pnna", "property": "dielectric response", "method": {"name": "r²SCAN perturbation theory, at 0 K", "program": "dft"}, "notes": ["The indices and the reflectance, at normal incidence, hold well below the gap and above the vibrations, and the polarisability is by Clausius and Mossotti's relation. A single permittivity is a mean over directions, and the single index and the reflectance follow from the mean electronic permittivity. The principal indices are listed lowest first, and the birefringence is their spread.", "Tensors have x along a and y in the plane of a and b, and a Born tensor is that of the atom at its site's listed position, with a row for each direction of the field. An element's sites are numbered in the structure's order.", "The listed frequencies are harmonic, at Γ and transverse, with each degenerate set given once, and a negative one is imaginary. Stability away from Γ wasn't calculated.", "The values leave out spin–orbit coupling.", "The remaining notes are on the crystal's structure and ground state.", "The gap in r²SCAN is typically 20 to 30% too narrow, by our tests."], "caution": "Some of these results are doubtful; see the notes after them.", "values": {"static_permittivity": null, "electronic_permittivity": 6.4, "ionic_permittivity": null, "refractive_index": 2.53, "principal_refractive_indices": [2.432, 2.47, 2.68], "birefringence": 0.248, "reflectance_below_the_gap": 0.188, "electronic_polarisability_Å3_per_formula_unit": 12.7, "static_permittivity_tensor": null, "electronic_permittivity_tensor": [[5.91, 0, 0], [0, 7.18, 0], [0, 0, 6.1]], "born_charges_e": [{"site": "Sn", "mean": 3.67, "tensor": [[3.27, 0.14, 0], [0.82, 4.44, 0], [0, 0, 3.29]]}, {"site": "W", "mean": 8.09, "tensor": [[7.65, 0, 0], [0, 8.17, 0.78], [0, -0.1, 8.45]]}, {"site": "O1", "mean": -3.06, "tensor": [[-2.19, -0.36, -0.7], [-0.92, -4.67, 1.82], [-0.27, 1.46, -2.33]]}, {"site": "O2", "mean": -2.82, "tensor": [[-3.27, -0.47, 2.12], [-0.44, -1.64, 0.78], [2.26, 0.59, -3.53]]}], "infrared_active_frequencies_cm-1": [-10, 54, 75, 106, 107, 155, 155, 163, 194, 222, 269, 274, 287, 307, 312, 349, 373, 418, 449, 512, 542, 670, 713, 761, 787], "permittivity_that_each_adds": null, "other_optical_frequencies_cm-1": [51, 63, 75, 76, 82, 103, 104, 105, 138, 146, 151, 161, 199, 205, 206, 206, 213, 252, 279, 295, 305, 318, 326, 326, 353, 357, 379, 385, 399, 404, 418, 421, 426, 444, 529, 637, 642, 665, 714, 729, 767, 813, 974, 975], "highest_polar_longitudinal_frequency_cm-1": 854}, "measured": ["Measured: highest zone-centre phonon 778 cm⁻¹ (powder, micro-Raman spectroscopy)."], "structure": {"cell": {"a": 5.629, "b": 11.713, "c": 5.017}, "sites": [["Sn", "4c", 0.25, 0, 0.2132], ["W", "4d", 0.6616, 0.25, 0.25], ["O", "8e", 0.0965, 0.1049, 0.8988], ["O", "8e", 0.1311, 0.7036, 0.999]], "relaxed_in": "r²SCAN", "starting_structure": "a measured one from the Crystallography Open Database"}, "ground_state": {"method": "r²SCAN", "program": "dft", "energy_above_hull_meV_per_atom": 2, "magnetic_order": "none"}, "notes_on_the_results": {"notes": ["The static permittivity is too unsure to count as a result. A polar vibration, at 10i cm⁻¹, is too near zero to tell whether the crystal would distort, since for such a vibration a real frequency under 20 cm⁻¹ can't be told from an imaginary one. From the electrons and the real vibrations alone, the static permittivity would be 26.1 along a, 80.1 along b and 23.9 along c, with a mean of 43.4.", "The lowest optical vibration's kinetic energy is 85% Sn and 12% O, and the highest one's 98% O.", "The structure's symmetry forbids piezoelectricity."], "on_the_method": {"known_error": "In our tests against measurements, in r²SCAN, electronic permittivities over 5, in transition metals' compounds, were typically 16% too high (12 crystals)."}}, "run_times": {"this_property": ["r²SCAN DFPT Γ-point phonons, permittivity and Born charges with their ground state (24 atoms, 48 k-points, 256-point k-mesh for the field's response in a reduced basis): 7.1 min on 16 vCPUs (AMD EPYC)."]}}